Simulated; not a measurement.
{"formula": "PbTe", "space_group": "Fm-3m", "property": "the optical frequencies, with the atoms that move in each", "method": {"name": "lattice dynamics at Γ, starting from the crystal as relaxed in LAK", "program": "VASP 6.6.1", "run_in": "LAK", "as_run": ["VASP calculated the vibrations at Γ from displacements in LAK, for the relaxed crystal."], "by_quantity": ["highest phonon at Γ without LO–TO splitting: LAK; negative for an imaginary frequency, so the structure is unstable in this method"], "in_general": "The harmonic frequencies at the zone centre of the primitive cell are calculated in the ground state's own method and magnetic order, for a metal or an insulator. They leave out the longitudinal shift, anharmonicity and the rest of the zone, so they can't show that a crystal is stable. Against 15 or more crystals' measurements, r²SCAN's and HSE06's highest frequency was typically 2 or 3% off, more if soft. Our DFT code gives the force constants, or VASP the forces on displaced atoms, from which our own scripts take them. The scripts impose the crystal's symmetry and the acoustic sum rule, and find the modes.", "caveats": ["An imaginary frequency means that in LAK the crystal would distort along that vibration."]}, "notes": ["VASP calculated the vibrations at Γ from displacements in LAK, for the relaxed crystal."], "caution": "Some of these results are doubtful; see the notes after them.", "structure": {"cell": {"a": 6.712}, "sites": [["Pb", "4a", 0, 0, 0], ["Te", "4b", 0.5, 0.5, 0.5]], "relaxed_in": "LAK", "starting_structure": "a measured one from the Crystallography Open Database"}, "values": {"lowest_optical_vibration_at_Γ_in_cm⁻¹": -56, "highest_vibration_at_Γ_without_the_longitudinal_shift_in_cm⁻¹": -56}, "notes_on_the_results": {"notes": ["Optical vibrations at Γ in cm⁻¹: 56i (×3). Its kinetic energy is 62% Te and 38% Pb. In a polar crystal these are the transverse frequencies.", "An imaginary frequency means that in LAK the crystal would distort along that vibration. Moving the atoms along the vibration at 56i cm⁻¹ would lower the space group to I4mm, R3m or Imm2, or further, depending on how its components are combined.", "With an imaginary vibration, no element's frequency in step with its copies is given, nor the root mean square of all."]}, "run_times": {"this_calculation": ["VASP, LAK forces in one displaced cell for Γ phonons, 2 runs (2 atoms, 7×7×7 k-mesh): 41 to 47 s each on 16 vCPUs (AMD EPYC)."]}}